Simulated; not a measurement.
{"formula": "Rb3AuH6", "space_group": "I4/mmm", "property": "effective masses", "method": {"name": "r²SCAN without spin–orbit coupling or phonons, as the bare bands' conductivity masses, averaged over each edge's carriers at 300 K", "program": "The DFT code and BoltzTraP2 26.3.1", "known_error": "In our tests against HSE06 with spin–orbit coupling, r²SCAN's mean masses were 8% off for the electrons of 12 semiconductors and 13% off for the holes of nine, which were mostly too light."}, "notes": ["A carrier's mass is the harmonic mean over directions.", "The distance to the next band is the least at one k-point, among the states within 0.1 eV of the edge.", "Spin–orbit coupling on its heavy atoms can change the masses markedly.", "Coordinates of k are in the reciprocal axes of the conventional cell.", "The remaining notes are on the crystal's structure and ground state.", "The gap in r²SCAN is typically 20 to 30% too narrow, by our tests."], "values": {"electron_mass_mₑ": 0.39, "electron_masses_by_direction_mₑ": {"in the ab plane": 0.29, "along c": 1.6}, "electron_density_of_states_mass_mₑ": 0.49, "effective_density_of_conduction_states_at_300_K_per_cm3": 8.6e+18, "conduction_bottom_at": "zone-boundary point k = (0, 0, 1)", "distance_to_the_next_conduction_band_eV": 1.62, "hole_mass_mₑ": 1.0, "hole_masses_by_direction_mₑ": {"in the ab plane": 1.1, "along c": 0.91}, "hole_density_of_states_mass_mₑ": 1.6, "effective_density_of_valence_states_at_300_K_per_cm3": 4.9e+19, "valence_top_at": "zone-boundary point k = (0.5, 0.5, 0.5)", "distance_to_the_next_valence_band_eV": 0.33}, "structure": {"cell": {"a": 5.72, "c": 12.406}, "sites": [["Rb", "2a", 0, 0, 0], ["Rb", "4d", 0, 0.5, 0.25], ["Au", "2b", 0, 0, 0.5], ["H", "4e", 0, 0, 0.2227], ["H", "8j", 0.2148, 0.5, 0]], "relaxed_in": "r²SCAN", "starting_structure": "a calculated one, made by putting other elements into a structure from the Materials Project or the Crystallography Open Database and relaxing it with the learned potential PET-OMat"}, "ground_state": {"method": "r²SCAN", "program": "dft", "energy_above_hull_meV_per_atom": 32, "magnetic_order": "none"}, "run_times": {"this_property": ["r²SCAN single point with band energies, 2 runs (10 atoms, 75 k-points): 6 s (bands at 30 k-points) and 7 s (bands at 92 k-points) on 4 vCPUs (AMD EPYC).", "r²SCAN single point with band energies, 4 runs (10 atoms, 75 k-points): from 5 s (bands at 145 k-points) to 9 s (bands at 320 k-points) on 16 vCPUs (AMD EPYC), summing to 28 s.", "BoltzTraP2, band interpolation and Boltzmann transport (10 atoms, 3 bands, 434 irreducible k-points): 13 s on 4 vCPUs (AMD EPYC).", "Together these used 9.2 vCPU-minutes."]}}